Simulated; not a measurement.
{"film": "amorphous GeO₂", "guest": "Li", "charge": "+1", "method": "Plane-wave PAW DFT in our DFT code, at Γ, in fixed periodic cells with one added atom of the guest. Many starts were proposed by a learned potential, and r²SCAN found every structure here, with a cutoff of 330 eV, coarse grids and a held total spin. Energies are single points at those structures, with a free spin and the program's search for lower electronic states, in r²SCAN, r²SCAN+rVV10 and PBEsol at 570 eV, and in HSE06 and DD-PBE0 at 510 eV. (The cutoffs are smooth, and the program's warnings quote their upper ends, 10% higher.) Another method may prefer another site, spin or path than r²SCAN's. DD-PBE0 is PBE0 with 1/ε∞ of exact exchange, here 0.4. A full shell with a wide gap was tested for a magnetic state only in r²SCAN. There is no spin–orbit coupling, and no thermal or zero-point term. A cell's highest filled and lowest empty Kohn–Sham levels are given where they lie at the guest, shifted for its images, which can put them outside the gap.", "cells": "The film is modelled by 6 periodic cells, with no surface, which were chosen from 11 for a low energy and a wide gap. First the learned potential PET-MAD-S 1.6 quenched them from the melt at a median rate of about 60 K/ps, with springs to keep hot anions from pairing. r²SCAN, in an earlier build of our DFT code, then aged each by keeping whichever of over 100 local disturbances lowered it, and r²SCAN+rVV10 relaxed it to zero stress. This record uses 2 of them.", "check_against_measurements": "This film and charge haven't been checked. In the method's main check, which it missed, singly charged ions' barriers in SiO₂ and As₂Se₃ were about a quarter too low. Six looser comparisons were from 56% too low to 31% too high, and four disputed or doubtful measurements were missed by factors of 2 to 9.", "known_errors": "Cells' barriers scatter by a median 21% of their mean. A missed chain leaves a barrier too high, and a missed site too low. Searched twice as hard from another seed, 11 barriers under 2.8 eV moved by a mean of 7% (37% at worst). Higher ones are usually too high: 11 moved by a mean of 12% (39% at worst), mostly downwards. The RPA, at r²SCAN's structures, differed from 113 full shells' barriers by a mean of 4%, and VASP's r²SCAN from 14 barriers by 1%. In cells four times as large, 9 barriers at charge +1 moved by a mean of 1.4%, and 3 other saddles weren't found again. Real films have rarer and deeper traps, and other defects, than a few small cells do.", "film_alone": {"atoms_in_a_cell": {"Ge": 36, "O": 72}, "density_g_per_cm3": 3.45, "r²SCAN_permittivity_at_Γ_as_a_median_of_three_cells": {"static": 5.12, "optical": 2.5}, "gap_at_Γ_eV": {"r²SCAN": 4.08, "r²SCAN+rVV10": 4.04, "PBEsol": 3.39, "HSE06": 5.33, "DD-PBE0": 7.73}}, "definitions": "A cell's barrier is the highest top on the lowest chain of hops found that takes the guest from its lowest site to a site at least 10 Å away, and counts from the lowest site. The search, in r²SCAN, pulled the guest from the low sites in many directions, ran elastic bands between some of them, converged the saddles that mattered, and relaxed to both sides of each. The other methods were run only at the first site and r²SCAN's one or two highest tops, so they can miss their own highest. It's that atom's own barrier, with no field and no other defect. The charge is the whole cell's, and the barrier has no correction for its images. The film's strain energy is that of its atoms as they stand, with the guest taken away, over the untouched film. Its lasting change compares the last site with the first, each emptied and relaxed. Two of the film's atoms count as bonded up to 0.33 Å over their covalent radii's sum, unless both are Si, Ge, B or P and they share two or more N, O or C neighbours. A bond is listed as broken or made only if their distance also changes by over 0.5 Å, and a metal's contacts with metals, Si or Ge aren't listed.", "this_charge's_mean_energy_over_the_stablest_at_mid-gap_eV": {"r²SCAN": 0.0, "HSE06": 0.0}, "mean_barrier_eV": {"r²SCAN": 0.74, "r²SCAN+rVV10": 0.74, "PBEsol": 0.73, "HSE06": 0.77, "DD-PBE0": 0.81}, "methods_spread_percent_of_r²SCAN's": 11, "methods_agree_on_the_cells'_order": true, "rates": {"about": "log₁₀ of the rate a second of such a move, from each method's mean barrier, with an assumed prefactor of 10¹³ a second, no field, and the film and the charge unchanged. An error of 0.2 eV is 1.5 powers of ten at 400 °C.", "100 °C": {"r²SCAN": 3.0, "r²SCAN+rVV10": 3.0, "PBEsol": 3.1, "HSE06": 2.6, "DD-PBE0": 2.1, "r²SCAN's_slowest_and_fastest_cells": [2.4, 3.6]}, "400 °C": {"r²SCAN": 7.5, "r²SCAN+rVV10": 7.5, "PBEsol": 7.5, "HSE06": 7.2, "DD-PBE0": 6.9, "r²SCAN's_slowest_and_fastest_cells": [7.1, 7.8]}}, "by_cell": {"cell 1": {"search": "178 pulls and 6 bands met 60 sites and 30 converged saddles, in 5,432 force calls, of which the last 3,687 gained little or nothing.", "barrier_eV": {"r²SCAN": 0.78, "r²SCAN+rVV10": 0.77, "PBEsol": 0.78, "HSE06": 0.83, "DD-PBE0": 0.86, "RPA on r²SCAN's orbitals, at Γ only, with a screening cutoff of 400 eV": 0.81}, "r²SCAN": {"lowest_site": {"film's_bonds_changed": "none", "neighbours_Å": "O 1.95, O 2.00, O 2.04, O 2.06", "guest's_Bader_charge_e": 0.92, "cell's_moment_μB": 0, "film's_strain_energy_eV": 0.52, "atoms_within_3.6_Å_of_the_guest_xyz": "O 1.92 -0.27 0.23; O -0.53 1.92 0.14; O -0.91 0.05 1.83; O 0.33 -1.60 -1.25; Ge 1.98 -1.81 -0.65; Ge -1.41 1.74 1.66; Ge 0.19 3.35 -0.65; Ge 3.30 0.71 0.67; O 0.89 2.71 -2.09; Ge -0.85 -0.82 3.38"}, "highest_top": {"distance_from_the_lowest_site_Å": 6.9, "film's_bonds_changed_since_then": "none", "neighbours_Å": "O 2.06, O 2.21, O 2.50", "guest's_Bader_charge_e": 0.95, "cell's_moment_μB": 0, "film's_strain_energy_eV": 0.51, "atoms_within_3.6_Å_of_the_guest_xyz": "O -1.58 0.54 -1.21; O 1.50 0.97 1.30; O -1.04 1.09 1.99; Ge 0.30 2.19 1.74; O 0.55 1.98 -2.06; Ge -1.17 1.93 -2.27; O -1.78 -2.10 -1.81; O -0.03 3.28 0.43; Ge -2.81 -0.67 -1.74"}, "hops": [{"top_eV": 0.41, "neighbours_at_the_top_Å": "O 1.89, O 1.91, O 2.37, O 2.44", "next_site_eV": 0.17, "neighbours_there_Å": "O 1.99, O 2.04, O 2.09, O 2.09", "guest_moves_Å": 3.3, "film's_largest_move_Å": 0.3, "lesser_sites_passed": 2}, {"top_eV": 0.71, "neighbours_at_the_top_Å": "O 1.94, O 2.47, O 2.54", "next_site_eV": 0.54, "neighbours_there_Å": "O 1.94, O 2.04, O 2.10", "guest_moves_Å": 4.5, "film's_largest_move_Å": 0.3, "lesser_sites_passed": 2}, {"top_eV": 0.71, "neighbours_at_the_top_Å": "O 2.04, O 2.18, O 2.48", "next_site_eV": 0.42, "neighbours_there_Å": "O 1.90, O 2.07, O 2.11, O 2.35", "guest_moves_Å": 2.6, "film's_largest_move_Å": 0.4}, {"top_eV": 0.78, "neighbours_at_the_top_Å": "O 2.06, O 2.21, O 2.50", "next_site_eV": 0.41, "neighbours_there_Å": "O 2.12, O 2.12, O 2.23", "guest_moves_Å": 3.8, "film's_largest_move_Å": 0.6}, {"top_eV": 0.65, "neighbours_at_the_top_Å": "O 1.87, O 1.91, O 2.03", "next_site_eV": 0.33, "neighbours_there_Å": "O 1.97, O 2.08, O 2.21, O 2.44", "guest_moves_Å": 4.2, "film's_largest_move_Å": 0.5, "lesser_sites_passed": 2}, {"top_eV": 0.76, "neighbours_at_the_top_Å": "O 1.93, O 2.20, O 2.51", "next_site_eV": 0.42, "neighbours_there_Å": "O 1.95, O 1.98, O 2.02", "guest_moves_Å": 4.7, "film's_largest_move_Å": 0.6, "lesser_sites_passed": 1}], "film's_bonds_changed_at_the_end": "none", "lasting_change_in_the_film_eV": 0.0}}, "cell 2": {"search": "202 pulls and 16 bands met 43 sites and 20 converged saddles, in 5,445 force calls, of which the last 3,626 gained little or nothing.", "barrier_eV": {"r²SCAN": 0.7, "r²SCAN+rVV10": 0.71, "PBEsol": 0.69, "HSE06": 0.72, "DD-PBE0": 0.76}, "r²SCAN": {"lowest_site": {"film's_bonds_changed": "none", "neighbours_Å": "O 2.00, O 2.02, O 2.05, O 2.48", "guest's_Bader_charge_e": 0.93, "cell's_moment_μB": 0, "film's_strain_energy_eV": 0.42, "atoms_within_3.6_Å_of_the_guest_xyz": "O 0.67 -0.89 -1.66; O 0.02 1.84 -0.83; O -1.66 -0.67 1.00; O 2.45 -0.27 0.25; Ge 2.41 -1.02 -1.35; O 1.04 2.33 1.72; Ge 0.16 3.07 0.43; O -1.63 -2.40 -1.13; Ge -2.64 -1.94 0.20; Ge 0.49 2.14 -2.51; O -0.87 0.88 3.11; Ge -2.24 -0.02 2.53; Ge 0.05 -0.82 -3.33; O -0.28 0.90 -3.46"}, "highest_top": {"distance_from_the_lowest_site_Å": 11.0, "film's_bonds_changed_since_then": "none", "neighbours_Å": "O 1.95, O 2.00", "guest's_Bader_charge_e": 0.95, "cell's_moment_μB": 0, "film's_strain_energy_eV": 0.42, "atoms_within_3.6_Å_of_the_guest_xyz": "O -0.57 1.62 0.93; O 0.51 -0.52 1.87; Ge -0.35 0.91 2.53; Ge 2.23 -0.44 2.38; O 2.85 0.99 1.58; O -2.43 -2.41 -0.44; O -2.58 -1.34 2.04; Ge -0.96 3.36 0.79"}, "hops": [{"top_eV": 0.64, "neighbours_at_the_top_Å": "O 2.01, O 2.08", "next_site_eV": 0.39, "neighbours_there_Å": "O 2.03, O 2.06, O 2.09, O 2.20", "guest_moves_Å": 4.9, "film's_largest_move_Å": 0.4}, {"top_eV": 0.55, "neighbours_at_the_top_Å": "O 1.89, O 1.89", "next_site_eV": 0.43, "neighbours_there_Å": "O 1.99, O 2.03, O 2.05, O 2.12", "guest_moves_Å": 2.5, "film's_largest_move_Å": 0.3}, {"top_eV": 0.69, "neighbours_at_the_top_Å": "O 1.99, O 2.35", "next_site_eV": 0.22, "neighbours_there_Å": "O 1.94, O 2.03, O 2.09", "guest_moves_Å": 3.1, "film's_largest_move_Å": 0.3}, {"top_eV": 0.7, "neighbours_at_the_top_Å": "O 1.95, O 2.00", "next_site_eV": 0.5, "neighbours_there_Å": "O 2.00, O 2.09, O 2.11", "guest_moves_Å": 3.9, "film's_largest_move_Å": 0.4}], "film's_bonds_changed_at_the_end": "none", "lasting_change_in_the_film_eV": 0.0}}}, "run_times": ["further relaxations at one charge, in r²SCAN at the searches' cutoff, in our DFT code, 2 runs (109 atoms): 1,119 to 1,313 s each on 8 vCPUs (AMD EPYC).", "a stretch of the search for hops, in r²SCAN at the searches' cutoff, in our DFT code, 2 runs (109 atoms): 7,213 to 7,346 s each on 8 vCPUs (AMD EPYC).", "a stretch of the search for hops, in r²SCAN at the searches' cutoff, in our DFT code, 4 runs (109 atoms): 1,179 to 7,545 s each on 16 vCPUs (Intel Xeon).", "single points in r²SCAN, with the search for lower states, in our DFT code, 6 runs (108 to 109 atoms): 125 to 828 s each on 8 vCPUs (AMD EPYC, Intel Xeon).", "single points in r²SCAN, then r²SCAN+rVV10, then PBEsol, with the search for lower states, in our DFT code, 6 runs (109 atoms): 98 to 241 s each on 8 vCPUs (AMD EPYC, Intel Xeon).", "single points in HSE06, then DD-PBE0, with the search for lower states, in our DFT code, 6 runs (109 atoms): 174 to 416 s each on 16 vCPUs (AMD EPYC, Intel Xeon, Intel Xeon 6975P-C, Intel Xeon Platinum 8488C).", "relaxations of the film with the guest taken out, in r²SCAN at the searches' cutoff, in our DFT code, 2 runs (108 atoms): 150 to 163 s each on 4 vCPUs (AMD EPYC).", "single point with r²SCAN, then the RPA, in our DFT code, 3 runs (109 atoms): 58 to 64 s each on one H100."]}